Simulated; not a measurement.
{"material": "amorphous SiO₂/largely crystalline HfO₂ with an oxide layer of Ce, at 10.9×10¹⁴ cations/cm²", "family": "thinner and thicker dipole layers between amorphous silica and largely crystalline hafnia", "design": {"dopant": "Ce", "codopant": null, "share": 50, "cations": 12}, "added_cations_1e14_per_cm2": {"Ce": 10.88}, "method": "Learned potentials made this structure. NEP89 quenched the two films, and PET-MAD relaxed them, and then, with every mass set to 25 u, melted the middle of the stack at 5000 K, held it at 3200 K for 4.5 ps, cooled it to 1400 K in 9 ps and then to 100 K, and relaxed it. r²SCAN at 500 eV (PAW, Γ point, dipole correction) then relaxed it for up to 12 steps, towards 0.12 eV/Å. Atoms tagged 0 stayed where the potentials put them, and those tagged 2 moved as one body. The undoped stacks' and crystalline oxides' values were calculated beforehand in the DFT code, with the same PAW files. A threshold shift is the vacuum step of a blank, which is the same stack with a layer of HfO₂, less this stack's. The blank's layer has as many cations as this one. What HSE06 adds to the blank is taken from a blank with eight. No cell was tested for whether bonds still join the silica to the hafnia.", "check_against_measurements": "At this dose the method failed its check. With La, Al and Y, mean shifts from the blank were 0.37 V off, where predicting no shift gives 0.29, though the three came out in the measured order. From the stack with no layer, which wasn't the check's zero, they were 0.20 V off. The measured values were interpolated or scaled from other doses, and the other elements and quantities are unchecked at this one. No measured shift was compared for Ce.", "limits": "There is no silicon channel, gate metal or fixed charge, and the layer was put at the interface by hand. The potentials have no explicit long-range electrostatics. PET-MAD's energies favour large dipoles more than r²SCAN's do, so it probably exaggerates differences between layers. The slab's free faces can set its gap. The melt's height is fixed by an assumed volume for each oxide, which the added thickness mostly repeats.", "note": "This is one small glass. Its step scatters from glass to glass by 0.6 to 1.2 V, depending on the layer, so only the mean of many is a prediction. A state's shares are as the DFT code divides it among the atoms, and another division would give other shares.", "zero_of_the_shifts": "The blank only adds HfO₂ to HfO₂, which should shift nothing, yet its vacuum step lies 0.41 ± 0.05 V from that of the stack with no layer, for an unknown cause. So the zero of these shifts is unsure by about that much, and those from the blank were mostly more negative than the measured ones.", "threshold_shift_of_all_cells_V": {"mean": -0.742, "standard_error": 0.063, "cells": 125, "mean_from_the_stack_with_no_layer": -0.341}, "r2SCAN": {"vacuum_step_hafnia_less_silica_eV": -0.114, "slab_gap_eV": 0.673, "highest_filled_state_shares": {"O": 0.95, "Si": 0.0, "Hf": 0.04, "Ce": 0.0}, "lowest_empty_state_shares": {"O": 0.03, "Si": 0.0, "Hf": 0.0, "Ce": 0.97}, "threshold_shift_V": -1.802, "largest_force_left_eV_per_angstrom": 0.11, "dopants": {"Ce": {"effective_coordination_number": 5.33, "oxygen_bond_angstrom": 2.245, "share_of_its_oxygens_on_Si": 0.4, "share_of_its_oxygens_on_Hf": 0.38}}, "Si_O_Si_bridges": 40, "oxygens_on_one_Si": 16, "O_O_bonds": 0}, "structure_from_the_learned_potentials": {"cell_angstrom": [10.5, 10.5, 31.0], "elements": "O Si Si Si O O O Si O O O Si Si O Si O Si Si Si O Si O O Si O O O Si Si O O O O O Si O O Si O O Si O O O O Si O O Si O O O O Si O Si O O O Si Si O O Si O O O O O O O O O O O O O O O Hf O O O Hf O O O Hf O O Hf O Hf O O O O Hf O O O Hf O O Hf O O Hf Hf Hf O O O Hf O Hf O O O O O Hf Hf Hf Hf O O O Hf Hf O O Hf O O O Hf Hf Hf O Hf O O O Ce O O Ce O Ce O Ce O O O Ce O Ce Ce O O O O O Ce O O O O O O O Ce Ce Ce O O O Ce O", "tags": "001111000001101110010001101001100011101001111100110101001111100011011110122121111112121212212111211222211221211221212212121221111222122211212221111111111111111111111111111111111111", "positions_angstrom": [[3.377, 3.662, 5.833], [4.443, 4.417, 6.817], [7.317, 6.731, 8.946], [5.075, 3.612, 12.412], [5.652, 0.768, 14.973], [2.228, 0.603, 12.016], [4.053, 10.207, 8.282], [3.452, 9.07, 7.279], [10.32, 10.194, 5.646], [0.429, 7.787, 6.93], [9.6, 4.135, 7.144], [6.614, 7.753, 15.209], [4.946, 0.187, 9.516], [0.727, 4.237, 5.189], [2.314, 4.52, 13.76], [4.859, 1.782, 9.532], [0.826, 8.243, 11.202], [1.226, 7.245, 8.278], [0.24, 4.218, 8.263], [6.251, 4.107, 13.449], [5.361, 7.169, 6.761], [0.87, 9.965, 8.101], [9.397, 2.346, 5.156], [7.854, 9.586, 9.95], [0.625, 1.326, 10.035], [4.699, 8.564, 6.374], [6.845, 3.455, 9.032], [9.644, 3.925, 5.557], [10.428, 0.563, 8.776], [4.395, 10.04, 10.926], [9.048, 10.454, 9.317], [4.219, 6.012, 6.694], [7.773, 5.666, 7.789], [6.551, 6.678, 5.769], [0.685, 0.745, 11.559], [1.265, 3.31, 13.728], [9.707, 4.019, 9.528], [0.819, 9.331, 6.601], [4.0, 9.732, 13.45], [2.749, 7.837, 8.116], [1.814, 3.294, 6.036], [8.101, 8.072, 9.385], [5.132, 2.0, 12.382], [10.276, 7.54, 14.677], [5.094, 4.093, 10.845], [3.211, 9.8, 12.06], [6.019, 4.172, 6.424], [0.948, 5.666, 8.374], [5.24, 3.347, 9.418], [6.461, 10.178, 9.355], [9.992, 1.498, 7.523], [2.926, 2.054, 15.734], [1.41, 1.772, 5.625], [0.064, 6.457, 13.496], [2.364, 9.515, 6.15], [7.235, 5.285, 6.279], [2.959, 9.158, 17.347], [9.251, 2.738, 15.214], [0.68, 7.791, 9.691], [8.074, 4.131, 9.923], [2.756, 3.516, 16.427], [4.112, 3.984, 8.341], [5.928, 7.349, 8.289], [10.37, 1.303, 5.942], [7.571, 5.692, 10.189], [8.084, 3.295, 11.301], [1.483, 3.366, 7.634], [2.364, 8.46, 11.667], [7.816, 1.042, 13.707], [7.55, 6.466, 15.67], [10.36, 7.332, 12.118], [8.346, 4.826, 5.163], [8.438, 5.75, 18.216], [3.382, 5.364, 24.027], [10.381, 0.113, 24.024], [8.467, 1.255, 22.232], [6.88, 7.892, 23.837], [1.22, 3.469, 16.999], [4.076, 3.86, 17.23], [3.533, 8.783, 21.895], [4.908, 6.835, 22.186], [1.605, 1.467, 22.202], [1.986, 4.076, 21.81], [10.382, 3.89, 25.412], [1.096, 7.127, 17.3], [8.63, 2.596, 25.784], [5.222, 1.614, 22.197], [1.631, 1.227, 24.306], [5.215, 6.962, 14.883], [5.13, 7.849, 25.792], [3.382, 3.889, 25.409], [7.458, 9.323, 19.361], [5.133, 1.226, 24.306], [3.401, 0.026, 20.642], [1.62, 6.686, 22.274], [7.132, 1.309, 20.122], [3.38, 2.638, 23.823], [8.673, 0.02, 20.506], [5.17, 8.399, 18.802], [1.635, 5.037, 25.843], [3.381, 0.111, 24.021], [8.631, 6.482, 24.324], [1.63, 2.596, 25.777], [3.086, 7.64, 20.367], [3.212, 5.692, 21.388], [8.632, 10.293, 25.84], [10.382, 5.366, 24.031], [6.886, 7.877, 21.714], [10.38, 9.146, 25.419], [1.4, 0.27, 20.406], [4.551, 2.268, 19.663], [5.131, 2.595, 25.778], [10.374, 2.642, 23.825], [0.295, 2.493, 18.575], [5.132, 5.036, 25.842], [10.458, 7.934, 21.631], [10.372, 7.893, 23.838], [8.629, 7.85, 25.799], [10.244, 6.67, 20.183], [6.88, 2.64, 23.824], [5.496, 9.336, 21.574], [8.631, 1.229, 24.309], [7.072, 2.623, 21.71], [5.134, 6.478, 24.32], [6.883, 3.888, 25.412], [9.08, 1.685, 17.754], [3.672, 4.244, 12.946], [1.901, 2.323, 19.905], [7.084, 7.626, 18.196], [3.381, 9.145, 25.416], [6.883, 5.365, 24.029], [1.632, 10.292, 25.837], [0.231, 3.068, 21.651], [5.13, 10.291, 25.838], [1.629, 7.85, 25.791], [8.633, 5.038, 25.844], [8.734, 5.382, 20.401], [3.458, 2.472, 21.458], [6.882, 9.144, 25.418], [4.596, 4.168, 21.415], [1.632, 6.479, 24.32], [6.882, 0.111, 24.024], [3.379, 7.889, 23.835], [8.601, 6.575, 22.202], [8.613, 3.283, 13.315], [6.438, 8.713, 16.49], [9.517, 10.392, 15.457], [7.55, 1.396, 16.347], [0.123, 9.695, 11.46], [3.524, 7.228, 18.234], [10.231, 3.996, 19.757], [5.309, 4.15, 19.076], [5.568, 6.09, 17.672], [5.512, 0.693, 17.486], [3.4, 5.358, 19.401], [5.643, 4.97, 15.604], [7.184, 8.652, 13.973], [5.408, 0.085, 19.547], [0.523, 9.225, 17.22], [2.845, 4.733, 15.309], [6.698, 3.423, 16.498], [7.109, 3.968, 20.141], [9.072, 8.124, 17.342], [1.113, 0.545, 18.225], [6.043, 0.18, 12.937], [10.28, 1.302, 12.76], [10.401, 9.402, 19.934], [9.522, 5.253, 13.654], [1.593, 5.907, 13.343], [7.045, 6.715, 20.105], [10.146, 1.459, 20.377], [7.791, 9.697, 11.555], [0.737, 1.608, 15.032], [3.979, 10.484, 15.969], [9.167, 9.546, 13.591], [8.596, 9.053, 21.843], [8.864, 3.88, 21.906], [1.657, 10.282, 15.299], [9.713, 6.174, 16.702], [1.532, 9.318, 21.909]]}, "structure_after_r2SCAN": {"cell_angstrom": [10.5, 10.5, 31.0], "elements": "O Si Si Si O O O Si O O O Si Si O Si O Si Si Si O Si O O Si O O O Si Si O O O O O Si O O Si O O Si O O O O Si O O Si O O O O Si O Si O O O Si Si O O Si O O O O O O O O O O O O O O O Hf O O O Hf O O O Hf O O Hf O Hf O O O O Hf O O O Hf O O Hf O O Hf Hf Hf O O O Hf O Hf O O O O O Hf Hf Hf Hf O O O Hf Hf O O Hf O O O Hf Hf Hf O Hf O O O Ce O O Ce O Ce O Ce O O O Ce O Ce Ce O O O O O Ce O O O O O O O Ce Ce Ce O O O Ce O", "tags": "001111000001101110010001101001100011101001111100110101001111100011011110122121111112121212212111211222211221211221212212121221111222122211212221111111111111111111111111111111111111", "positions_angstrom": [[3.377, 3.662, 5.833], [4.443, 4.417, 6.817], [7.317, 6.725, 8.951], [5.023, 3.871, 12.392], [5.69, 0.663, 14.937], [2.273, 0.519, 11.963], [4.053, 10.207, 8.282], [3.452, 9.07, 7.279], [10.32, 10.194, 5.646], [0.429, 7.787, 6.93], [9.6, 4.135, 7.144], [6.474, 7.786, 15.126], [4.958, 0.204, 9.497], [0.727, 4.237, 5.189], [2.355, 4.625, 13.908], [4.852, 1.8, 9.59], [0.867, 8.144, 11.23], [1.226, 7.245, 8.278], [0.24, 4.218, 8.263], [6.22, 4.519, 13.286], [5.361, 7.169, 6.761], [0.87, 9.965, 8.101], [9.397, 2.346, 5.156], [7.845, 9.602, 9.937], [0.634, 1.277, 10.053], [4.699, 8.564, 6.374], [6.855, 3.446, 9.162], [9.644, 3.925, 5.557], [10.428, 0.563, 8.776], [4.444, 10.034, 10.908], [9.056, 10.448, 9.316], [4.219, 6.012, 6.694], [7.773, 5.666, 7.789], [6.551, 6.678, 5.769], [0.719, 0.648, 11.551], [1.38, 3.397, 13.655], [9.708, 4.002, 9.533], [0.819, 9.331, 6.601], [4.064, 9.706, 13.408], [2.749, 7.837, 8.116], [1.814, 3.294, 6.036], [8.078, 8.081, 9.398], [5.111, 2.263, 12.533], [10.218, 7.833, 14.656], [4.97, 4.206, 10.802], [3.264, 9.729, 12.027], [6.019, 4.172, 6.424], [0.948, 5.666, 8.374], [5.229, 3.371, 9.444], [6.476, 10.225, 9.316], [9.992, 1.498, 7.523], [3.012, 1.862, 15.61], [1.41, 1.772, 5.625], [0.092, 6.567, 13.695], [2.364, 9.515, 6.15], [7.235, 5.285, 6.279], [2.746, 9.049, 17.196], [9.475, 2.74, 15.232], [0.68, 7.768, 9.701], [8.105, 4.135, 10.04], [2.915, 3.233, 16.467], [4.112, 3.984, 8.341], [5.928, 7.349, 8.289], [10.37, 1.303, 5.942], [7.585, 5.709, 10.202], [8.158, 3.427, 11.482], [1.483, 3.366, 7.634], [2.423, 8.386, 11.64], [7.832, 1.14, 13.685], [7.364, 6.481, 15.613], [10.502, 7.151, 12.156], [8.346, 4.826, 5.163], [8.032, 5.585, 18.194], [3.075, 5.21, 24.042], [10.074, -0.041, 24.039], [8.23, 1.141, 22.24], [6.574, 7.737, 23.852], [1.407, 3.166, 17.096], [4.329, 3.494, 17.16], [3.262, 8.618, 21.914], [4.586, 6.694, 22.179], [1.294, 1.3, 22.205], [1.635, 3.908, 21.774], [10.075, 3.736, 25.428], [0.92, 7.034, 17.248], [8.323, 2.442, 25.799], [4.927, 1.469, 22.198], [1.324, 1.073, 24.322], [5.083, 7.024, 14.739], [4.824, 7.695, 25.807], [3.075, 3.735, 25.425], [7.216, 9.264, 19.253], [4.826, 1.072, 24.322], [3.114, -0.145, 20.639], [1.302, 6.535, 22.272], [6.851, 1.179, 20.152], [3.073, 2.484, 23.838], [8.386, -0.138, 20.531], [4.881, 8.336, 18.733], [1.328, 4.882, 25.859], [3.074, -0.043, 24.036], [8.324, 6.328, 24.339], [1.324, 2.442, 25.792], [2.802, 7.493, 20.348], [2.833, 5.538, 21.379], [8.325, 10.139, 25.856], [10.075, 5.212, 24.046], [6.553, 7.689, 21.755], [10.074, 8.992, 25.434], [1.107, 0.072, 20.446], [4.283, 2.169, 19.706], [4.825, 2.441, 25.794], [10.067, 2.488, 23.841], [0.163, 2.352, 18.576], [4.825, 4.881, 25.857], [10.137, 7.786, 21.65], [10.066, 7.739, 23.853], [8.322, 7.696, 25.814], [9.925, 6.529, 20.161], [6.573, 2.485, 23.839], [5.227, 9.18, 21.532], [8.324, 1.075, 24.324], [6.787, 2.464, 21.739], [4.827, 6.324, 24.335], [6.576, 3.734, 25.427], [8.82, 1.739, 17.739], [3.683, 4.563, 13.005], [1.674, 2.109, 19.895], [6.798, 7.579, 18.193], [3.075, 8.99, 25.431], [6.577, 5.21, 24.044], [1.326, 10.138, 25.853], [-0.115, 2.87, 21.678], [4.824, 10.137, 25.854], [1.322, 7.696, 25.806], [8.326, 4.883, 25.86], [8.446, 5.23, 20.397], [3.151, 2.317, 21.493], [6.575, 8.99, 25.433], [4.245, 4.055, 21.452], [1.325, 6.325, 24.336], [6.576, -0.043, 24.039], [3.072, 7.735, 23.85], [8.282, 6.41, 22.189], [8.32, 3.53, 13.629], [6.198, 8.7, 16.432], [9.358, 10.419, 15.491], [7.462, 1.308, 16.299], [0.146, 9.59, 11.489], [3.21, 7.136, 18.222], [9.961, 3.846, 19.694], [5.005, 4.123, 19.205], [5.254, 6.022, 17.574], [5.305, 0.617, 17.429], [3.074, 5.205, 19.361], [5.499, 5.032, 15.544], [7.145, 8.732, 13.973], [5.11, 0.019, 19.57], [0.406, 9.157, 16.88], [2.948, 4.563, 15.453], [6.935, 3.388, 15.611], [6.808, 3.836, 20.197], [8.851, 7.979, 17.34], [0.766, 0.305, 18.209], [6.024, 0.359, 12.875], [10.347, 1.198, 12.769], [10.088, 9.242, 20.09], [9.564, 5.385, 14.038], [1.632, 6.068, 13.818], [6.729, 6.61, 20.067], [9.876, 1.313, 20.329], [7.764, 9.754, 11.543], [0.802, 1.667, 14.876], [4.007, 10.26, 15.92], [9.114, 9.64, 13.565], [8.23, 8.896, 21.85], [8.579, 3.747, 21.9], [1.507, 10.206, 15.123], [9.461, 6.071, 16.837], [1.27, 9.138, 21.949]]}, "run_times": ["melt and quench of 2 cells with the learned potential PET-MAD, 64 runs (180 atoms): 2,544 to 5,465 s each on 4 vCPUs (AMD EPYC, Intel Xeon).", "r²SCAN relaxation, 127 runs (180 atoms): 558 to 12,392 s each on 16 vCPUs (AMD EPYC, Intel Xeon).", "HSE06 single point, 4 runs (180 atoms): 775 to 987 s each on 16 vCPUs (AMD EPYC, Intel Xeon)."]}